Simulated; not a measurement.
{"fragment": "CH3O", "formula": "CH3O", "face": "Co(0001)", "about": "Part of a network of reactions for the thermal atomic layer deposition of Co on itself. The slab was cut from the crystal at rev-vdW-DF2's lattice (a = 2.478, c = 4.003 Å), and is 6.0 Å thick, with its lowest 50% of atoms held. It's a magnet in rev-vdW-DF2, with up to 1.7 μB on an atom, and the learned potentials that proposed its structures take no spin. In rev-vdW-DF2's tests of this slab with Cl, CO and an adatom, a finer k-mesh than the energies' moved an energy of adsorption by up to 0.02 eV (1.2%), a wider cell (where the site was the same) by 0.01 eV (0.7%), and more held layers by 0.02 eV (0.9%), where the percentages are of those energies' mean size. r²SCAN+rVV10 makes the clean slab a stronger magnet than rev-vdW-DF2 does (1.80 μB an atom against 1.67), and can stand apart on it: counted from CH₄ and H₂, it puts a C atom 0.67 eV higher, against at most 0.13 on the pure metals without spin.", "method": "Plane-wave PAW DFT. rev-vdW-DF2 made the structures and vibrations, from starts that learned potentials proposed, and r²SCAN+rVV10, optB88-vdW and RPBE are single points on those structures. optB88-vdW is close kin to rev-vdW-DF2, so their agreement shows little, and RPBE has no dispersion, so it binds large fragments too weakly. A star marks what is adsorbed. Each fragment is alone in its cell on a clean face, where a film that grows is crowded and rough. Energies are electronic, with no zero-point energy unless they say so. The slab is Co64, with its lowest 32 atoms held, in a cell of 0.85 nm² by 22.5 Å, with a dipole correction. Its k-mesh is 2×2 shifted for structures and 3×3 shifted for energies, which are extrapolated from a Gaussian smearing of 0.2 eV. Each energy had a search for lower electronic states. rev-vdW-DF2's also tested for a magnet, and the other methods have spin only where it found one. Free molecules and solids were relaxed in rev-vdW-DF2 too, in cells and meshes of their own, and each method has one cutoff for them and the slab. Atoms count as bonded within 1.22 times the sum of their covalent radii plus 0.1 Å, and hollows of different stacking aren't told apart. Wavenumbers are with the slab held still, so by the reduced mass the stretch of a bond to one of its atoms is too low, by up to about half where that atom is much the lighter.", "search": "The learned potential PET-MAD relaxed 40 starts, which were made by docking it at random sites. It then tried 16 changes to the lowest. Another learned potential relaxed 96 more starts. DFT relaxed 2 of the proposed structures.", "known_errors": ["Against 9 binding energies of H, O and small molecules on Ru, Rh and Ir, derived from measurements, the mean absolute error was 0.33 eV (29% of the mean size) in rev-vdW-DF2, 0.49 (43%) in r²SCAN+rVV10, 0.33 (29%) in optB88-vdW and 0.29 (25%) in RPBE. In rev-vdW-DF2, all of them were too strong. RPBE's error is mostly that of NH₃ and two alkanes, which it binds too weakly or not at all. In rev-vdW-DF2, 7 differences between them of over 0.2 eV (0.61 on average) were 25% off, and 100% had the right sign. So rev-vdW-DF2 missed our pass mark (0.2 eV and 25%, with differences under 50% off and 85% right in sign). Trends between faces are barely tested. No measured case had a halogen, a precursor or a large ligand, or was on Mo or a compound.", "A random 75 early fragments were searched again, about three times as hard and from another seed. In rev-vdW-DF2 that found a state over 0.1 eV lower (3% of a mean formation energy) in 6 of them, by at most 0.8 eV. The larger ones among them had had about 50 to 65 starts on PET-MAD, where later ones have 112."], "first_starts_that_became_something_else_on_PET-MAD": {"CO* + 3 H*": 3, "HCO* + 2 H*": 1}, "formation_energy_eV": {"reaction": "CH4(g) + H2O(g) → CH3O* + 1.5 H2(g)", "rev-vdW-DF2": 0.34, "r²SCAN+rVV10": 0.17, "optB88-vdW": 0.26, "RPBE": 1.16, "range": "0.99 eV, 205% of their mean size (0.17 eV without RPBE)", "signs": "agree"}, "in_rev-vdW-DF2": {"bonded": "O to 3 Co", "bonds_to_the_slab_Å": {"O5–Co(s)": [1.98, 1.98, 1.98]}, "own_bonds_Å": {"C1–H2": 1.1, "C1–H3": 1.1, "C1–H4": 1.1, "C1–O5": 1.44}, "bader_charge_e": -0.54, "bader_charges_e": {"C1": 0.47, "H2": 0.03, "H3": 0.03, "H4": 0.03, "O5": -1.09}, "work_function_eV": {"clean": 5.21, "with_it": 4.57}, "d_band_centre_of_the_bonded_atoms_when_clean_eV": -1.39, "moment_of_the_cell_μB": {"clean": 106.89, "with_it": 106.98}, "largest_move_of_a_slab_atom_Å": 0.1, "wavenumbers_cm-1": "101 109 132 307 312 314 982 1129 1129 1408 1432 1433 2929 3010 3011", "poses_and_their_eV_above_it_on_the_structures_mesh": [["O to 3 Co", 0.0], ["O to 3 Co", 0.07]], "structure_Å": "C1 0.00 0.00 2.81; H2 0.00 -1.04 3.17; H3 -0.90 0.52 3.17; H4 0.90 0.52 3.17; O5 -0.01 0.00 1.37; Co(s) -0.01 1.49 0.06; Co(s) 1.29 -0.74 0.07; Co(s) -1.30 -0.74 0.06"}, "run_times": ["a search for a fragment's poses with the learned potential PET-MAD (69 atoms): 316 s on 16 vCPUs (Intel Xeon).", "relaxations with a learned potential, and not DFT (69 atoms): 22 s on one shared H100.", "rev-vdW-DF2 relaxation of a slab, 3 runs (64 to 69 atoms): 82 to 170 s each on 16 vCPUs (AMD EPYC, Intel Xeon).", "rev-vdW-DF2 single point on a slab, with a search for lower electronic states, 3 runs (64 to 69 atoms): 136 to 294 s each on 16 vCPUs (AMD EPYC, Intel Xeon).", "r²SCAN+rVV10 single point on a slab, with a search for lower electronic states, 2 runs (64 to 69 atoms): 241 to 284 s each on 16 vCPUs (AMD EPYC).", "optB88-vdW single point on a slab, with a search for lower electronic states, 2 runs (64 to 69 atoms): 277 to 454 s each on 16 vCPUs (Intel Xeon).", "RPBE single point on a slab, with a search for lower electronic states, 2 runs (64 to 69 atoms): 124 to 155 s each on 16 vCPUs (AMD EPYC).", "rev-vdW-DF2 force constants of an adsorbate by finite differences in the DFT code (69 atoms): 2,082 s on 16 vCPUs (Intel Xeon)."]}